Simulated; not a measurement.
{"formula": "C8H16Cu4I4S4", "space_group": "P4/n", "property": "band gap", "method": {"name": "HSE06, without phonons or spin–orbit coupling, but for the values that name the coupling", "program": "dft", "known_error": "In our tests on 80 compounds of Cu or Ag, HSE06 missed the measured gap by 0.35 eV on average, and was usually too narrow."}, "notes": ["The change that spin–orbit coupling makes to the gap is from HSE06 made self-consistent with it.", "The remaining notes are on the crystal's structure and ground state.", "r²SCAN binds monovalent Cu in halides too weakly against divalent Cu and the metal, by 0.3 to 0.5 eV for each Cu atom in our tests against measurement. So it makes the real CuCl, CuBr and CuI unstable, and halides with less Cu too stable."], "structure": {"origin_choice": 2, "cell": {"a": 11.114, "c": 8.095}, "sites": [["Cu", "8g", 0.1366, 0.7265, 0.1103], ["C", "8g", 0.0583, 0.3455, 0.5996], ["C", "8g", 0.0853, 0.1152, 0.7409], ["H", "8g", -0.006, 0.4013, 0.5323], ["H", "8g", 0.047, 0.4632, 0.8116], ["H", "8g", 0.124, 0.3134, 0.5094], ["H", "8g", 0.1425, 0.1637, 0.828], ["S", "8g", 0.0309, 0.7832, 0.3347], ["I", "8g", 0.0206, 0.7636, 0.8365]], "relaxed_in": "r²SCAN+rVV10", "starting_structure": "a measured one from the Crystallography Open Database"}, "values": {"band_gap_eV": 2.62, "gap_type": "indirect", "valence_top_at": "Γ", "conduction_bottom_at": "Z", "least_direct_gap_eV": 2.76, "least_direct_gap_at": "Γ", "band_gap_with_spin_orbit_eV": 2.57, "least_direct_gap_with_spin_orbit_eV": 2.72}, "ground_state": {"method": "r²SCAN+rVV10", "program": "dft", "energy_above_hull_meV_per_atom": 51, "band_gap_eV": 1.73, "band_gap_with_spin_orbit_eV": 1.7, "magnetic_order": "none"}, "notes_on_the_results": {"notes": ["The remaining notes are on the crystal's structure and ground state.", "Its volume ends 5% smaller than in the measured structure from which it began. The calculation leaves out thermal and zero-point expansion."]}, "run_times": {"this_property": ["HSE06 single point with band energies, 2 runs (72 atoms): 25 s (4 k-points, bands at 1 k-point) and 50 s (8 k-points, bands at 2 k-points) on 32 vCPUs (AMD EPYC).", "HSE06+SOC single point with band energies (72 atoms, 4 k-points, bands at 1 k-point): 2.2 min on 32 vCPUs (AMD EPYC).", "Together these used 1.8 vCPU-hours."]}}